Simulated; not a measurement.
{"series": "Responses to fields and strains: Fluorite oxides with 4 Y on cation sites, 2 Ce on cation sites and 2 anion vacancies, in a cell of 32 formula units, stress-free", "what_changes": "the host", "about": "These values are gathered from the members' own records, and the series may have further members that aren't given here. A pair of members is compared in the methods that have both. The methods disagree on it if two put it in opposite orders, each by more than any stated margin, and it's otherwise too close to tell if one is within that margin. Signs are counted likewise. A percentage is null where the mean size is within the margin. Agreement between methods doesn't show that they're right.", "quantities": [{"quantity": "the polar phase's mean static permittivity", "methods_and_checks": ["DFT, for one domain at 0 K, from structures that the learned potential PET-MAD proposed. Each functional has its own relaxations. Against measurements, the static permittivity of stress-free cells in r²SCAN+rVV10 had errors of −31 to +145% (8 values) in HfO2 and its alloys and −11 to +27% (6 values) in ZrO2 and its alloys."], "members": [{"member": "Hf0.5Zr0.5O2", "note": "In every method the polar cell lies 37 to 39% of the way from the pure phase to the tetragonal phase, so its piezoelectric constants can be far from an undistorted one's. Of two searches for the stress-free polar phase, before any neutral vacancy was added, the less distorted cell was kept, which lay 38% of the way to another phase or variant. The other, at 43%, was 11 meV per formula unit lower in r²SCAN+rVV10.", "r²SCAN+rVV10": 28.1, "r²SCAN": 29.0, "PBEsol": 30.7, "HSE06": 27.7}, {"member": "HfO2", "note": "In every method the polar cell lies 40 to 42% of the way from the pure phase to the tetragonal phase, so its piezoelectric constants can be far from an undistorted one's.", "r²SCAN+rVV10": 25.6, "r²SCAN": 26.9, "PBEsol": 27.4, "LDA": 26.1, "HSE06": 26.3}, {"member": "ZrO2", "note": "In every method the polar cell lies 38 to 40% of the way from the pure phase to the tetragonal phase, so its piezoelectric constants can be far from an undistorted one's.", "r²SCAN+rVV10": 29.1, "r²SCAN": 29.1, "PBEsol": 30.9, "HSE06": 27.9}], "agreement": {"margin": 0.3, "all methods": {"on_each_member's_sign": {"agree": 3, "disagree": 0}, "on_each_pair's_order": {"agree": 2, "disagree": 0, "too_close_to_tell": 1}}, "r²SCAN against r²SCAN+rVV10": {"on_each_member's_sign": {"agree": 3, "disagree": 0}, "on_each_pair's_order": {"agree": 2, "disagree": 0, "too_close_to_tell": 1}, "mean_difference": 0.733, "mean_absolute_difference_as_percent_of_the_mean_size": 2.7, "mean_absolute_difference_in_changes_between_members_as_percent_of_their_mean_size": 37.1}, "PBEsol against r²SCAN+rVV10": {"on_each_member's_sign": {"agree": 3, "disagree": 0}, "on_each_pair's_order": {"agree": 2, "disagree": 0, "too_close_to_tell": 1}, "mean_difference": 2.07, "mean_absolute_difference_as_percent_of_the_mean_size": 7.5, "mean_absolute_difference_in_changes_between_members_as_percent_of_their_mean_size": 22.9}, "HSE06 against r²SCAN+rVV10": {"on_each_member's_sign": {"agree": 3, "disagree": 0}, "on_each_pair's_order": {"agree": 2, "disagree": 0, "too_close_to_tell": 1}, "mean_difference": -0.3, "mean_absolute_difference_as_percent_of_the_mean_size": 2.8, "mean_absolute_difference_in_changes_between_members_as_percent_of_their_mean_size": 54.3}}}, {"quantity": "the polar phase's e33, in C/m²", "methods_and_checks": ["DFT, for one domain at 0 K, from structures that the learned potential PET-MAD proposed. Each functional has its own relaxations. Signs are for an axis along the polarisation, as counted from the fluorite structure. This quantity wasn't checked against measurements in HfO2 or ZrO2."], "members": [{"member": "Hf0.5Zr0.5O2", "note": "In every method the polar cell lies 37 to 39% of the way from the pure phase to the tetragonal phase, so its piezoelectric constants can be far from an undistorted one's. Of two searches for the stress-free polar phase, before any neutral vacancy was added, the less distorted cell was kept, which lay 38% of the way to another phase or variant. The other, at 43%, was 11 meV per formula unit lower in r²SCAN+rVV10.", "r²SCAN": -0.36, "HSE06": -0.22}, {"member": "HfO2", "note": "In every method the polar cell lies 40 to 42% of the way from the pure phase to the tetragonal phase, so its piezoelectric constants can be far from an undistorted one's.", "r²SCAN": -0.45, "LDA": -0.64, "HSE06": -0.47}, {"member": "ZrO2", "note": "In every method the polar cell lies 38 to 40% of the way from the pure phase to the tetragonal phase, so its piezoelectric constants can be far from an undistorted one's.", "r²SCAN": -0.43, "PBEsol": -0.25, "HSE06": -0.4}]}, {"quantity": "the polar phase's d33 with its plane clamped, in pm/V", "methods_and_checks": ["DFT, for one domain at 0 K, from structures that the learned potential PET-MAD proposed. Each functional has its own relaxations. Signs are for an axis along the polarisation, as counted from the fluorite structure. This quantity wasn't checked against measurements in HfO2 or ZrO2."], "members": [{"member": "Hf0.5Zr0.5O2", "note": "In every method the polar cell lies 37 to 39% of the way from the pure phase to the tetragonal phase, so its piezoelectric constants can be far from an undistorted one's. Of two searches for the stress-free polar phase, before any neutral vacancy was added, the less distorted cell was kept, which lay 38% of the way to another phase or variant. The other, at 43%, was 11 meV per formula unit lower in r²SCAN+rVV10.", "r²SCAN": -0.82, "PBEsol": -0.88, "HSE06": -0.44}, {"member": "HfO2", "note": "In every method the polar cell lies 40 to 42% of the way from the pure phase to the tetragonal phase, so its piezoelectric constants can be far from an undistorted one's.", "r²SCAN": -1.11, "PBEsol": -1.31, "LDA": -1.58, "HSE06": -1.16}, {"member": "ZrO2", "note": "In every method the polar cell lies 38 to 40% of the way from the pure phase to the tetragonal phase, so its piezoelectric constants can be far from an undistorted one's.", "r²SCAN": -1.03, "PBEsol": -0.47, "HSE06": -0.89}]}, {"quantity": "the tetragonal phase's mean static permittivity", "methods_and_checks": ["DFT, for one domain at 0 K, from structures that the learned potential PET-MAD proposed. Each functional has its own relaxations. Against measurements, the static permittivity of stress-free cells in r²SCAN+rVV10 had errors of −31 to +145% (8 values) in HfO2 and its alloys and −11 to +27% (6 values) in ZrO2 and its alloys."], "members": [{"member": "Hf0.5Zr0.5O2", "note": "In r²SCAN+rVV10 it's nearer to the cubic phase than to the tetragonal one. In every method the tetragonal cell has distorted with the cell's own period, and only 46 to 56% of the Hf and Zr that could have eight bonds keep them. That can halve its permittivity.", "r²SCAN+rVV10": 27.2, "r²SCAN": 28.7, "PBEsol": 29.2, "LDA": 27.4, "HSE06": 27.3}, {"member": "HfO2", "note": "In every method the tetragonal cell has distorted with the cell's own period, and only 15 to 72% of the Hf and Zr that could have eight bonds keep them. That can halve its permittivity. The tetragonal phase's ions don't respond linearly to fields of ±1 MV/cm in r²SCAN+rVV10, so its linear values may hold only for much smaller ones.", "r²SCAN+rVV10": 41.3, "r²SCAN": 26.4, "PBEsol": 40.4, "LDA": 32.2, "HSE06": 25.3}, {"member": "ZrO2", "note": "In r²SCAN+rVV10, r²SCAN, PBEsol and HSE06 the tetragonal cell has distorted with the cell's own period, and only 46 to 77% of the Hf and Zr that could have eight bonds keep them. That can halve its permittivity.", "r²SCAN+rVV10": 32.6, "r²SCAN": 37.3, "PBEsol": 34.5, "LDA": 31.9, "HSE06": 29.5}], "agreement": {"margin": 0.3, "all methods": {"on_each_member's_sign": {"agree": 3, "disagree": 0}, "on_each_pair's_order": {"agree": 1, "disagree": 2}}, "r²SCAN against r²SCAN+rVV10": {"on_each_member's_sign": {"agree": 3, "disagree": 0}, "on_each_pair's_order": {"agree": 1, "disagree": 2}, "mean_difference": -2.9, "mean_absolute_difference_as_percent_of_the_mean_size": 20.9, "mean_absolute_difference_in_changes_between_members_as_percent_of_their_mean_size": 139.0}, "PBEsol against r²SCAN+rVV10": {"on_each_member's_sign": {"agree": 3, "disagree": 0}, "on_each_pair's_order": {"agree": 3, "disagree": 0}, "mean_difference": 1.0, "mean_absolute_difference_as_percent_of_the_mean_size": 4.7, "mean_absolute_difference_in_changes_between_members_as_percent_of_their_mean_size": 20.6}, "LDA against r²SCAN+rVV10": {"on_each_member's_sign": {"agree": 3, "disagree": 0}, "on_each_pair's_order": {"agree": 2, "disagree": 0, "too_close_to_tell": 1}, "mean_difference": -3.2, "mean_absolute_difference_as_percent_of_the_mean_size": 9.9, "mean_absolute_difference_in_changes_between_members_as_percent_of_their_mean_size": 66.0}, "HSE06 against r²SCAN+rVV10": {"on_each_member's_sign": {"agree": 3, "disagree": 0}, "on_each_pair's_order": {"agree": 1, "disagree": 2}, "mean_difference": -6.33, "mean_absolute_difference_as_percent_of_the_mean_size": 19.0, "mean_absolute_difference_in_changes_between_members_as_percent_of_their_mean_size": 114.2}}}, {"quantity": "the monoclinic phase's mean static permittivity", "methods_and_checks": ["DFT, for one domain at 0 K, from structures that the learned potential PET-MAD proposed. Each functional has its own relaxations. Against measurements, the static permittivity of stress-free cells in r²SCAN+rVV10 had errors of −31 to +145% (8 values) in HfO2 and its alloys and −11 to +27% (6 values) in ZrO2 and its alloys."], "members": [{"member": "Hf0.5Zr0.5O2", "note": "In every method the monoclinic cell lies 25 to 34% of the way from the pure phase to the tetragonal phase, so its permittivity can be far from an undistorted one's.", "r²SCAN+rVV10": 19.4, "r²SCAN": 19.4, "PBEsol": 19.9, "HSE06": 18.6}, {"member": "HfO2", "r²SCAN+rVV10": 18.1, "r²SCAN": 18.4, "PBEsol": 18.8, "LDA": 18.0, "HSE06": 17.6}, {"member": "ZrO2", "r²SCAN+rVV10": 20.3, "r²SCAN": 20.6, "PBEsol": 20.9, "LDA": 19.8, "HSE06": 19.7}], "agreement": {"margin": 0.2, "all methods": {"on_each_member's_sign": {"agree": 3, "disagree": 0}, "on_each_pair's_order": {"agree": 3, "disagree": 0}}, "r²SCAN against r²SCAN+rVV10": {"on_each_member's_sign": {"agree": 3, "disagree": 0}, "on_each_pair's_order": {"agree": 3, "disagree": 0}, "mean_difference": 0.2, "mean_absolute_difference_as_percent_of_the_mean_size": 1.0, "mean_absolute_difference_in_changes_between_members_as_percent_of_their_mean_size": 13.6}, "PBEsol against r²SCAN+rVV10": {"on_each_member's_sign": {"agree": 3, "disagree": 0}, "on_each_pair's_order": {"agree": 3, "disagree": 0}, "mean_difference": 0.6, "mean_absolute_difference_as_percent_of_the_mean_size": 3.1, "mean_absolute_difference_in_changes_between_members_as_percent_of_their_mean_size": 9.1}, "HSE06 against r²SCAN+rVV10": {"on_each_member's_sign": {"agree": 3, "disagree": 0}, "on_each_pair's_order": {"agree": 3, "disagree": 0}, "mean_difference": -0.633, "mean_absolute_difference_as_percent_of_the_mean_size": 3.3, "mean_absolute_difference_in_changes_between_members_as_percent_of_their_mean_size": 13.6}, "LDA against r²SCAN+rVV10": {"on_each_member's_sign": {"agree": 2, "disagree": 0}, "on_each_pair's_order": {"agree": 1, "disagree": 0}, "mean_difference": -0.3, "mean_absolute_difference_as_percent_of_the_mean_size": 1.6, "mean_absolute_difference_in_changes_between_members_as_percent_of_their_mean_size": 18.2}}}]}